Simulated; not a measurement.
{"formula": "Sc4TiAl", "space_group": "Cmmm", "property": "altermagnetism and spin splitting", "method": {"name": "r²SCAN", "program": "dft", "known_error": "Its classing of a given order agreed with a second analysis for all 137 antiferromagnets in our tests, so it is as sure as the calculated order and structure."}, "notes": ["The remaining notes are on the crystal's structure and ground state.", "r²SCAN can give a metal moments that are too large, or that the real one lacks, and can choose the wrong order."], "structure": {"cell": {"a": 4.412, "b": 13.52, "c": 4.389}, "sites": [["Sc", "4i", 0, 0.3427, 0], ["Sc", "4j", 0, 0.1529, 0.5], ["Ti", "2a", 0, 0, 0], ["Al", "2c", 0.5, 0, 0.5]], "relaxed_in": "r²SCAN", "starting_structure": "a calculated one from the Alexandria database"}, "values": {"is_altermagnet": false, "largest_spin_moment_within_a_sphere_μB": 1.28}, "ground_state": {"method": "r²SCAN", "program": "dft", "energy_above_hull_meV_per_atom": 73, "magnetic_order": "antiferromagnetic"}, "notes_on_the_results": {"notes": ["In the calculated order, spins are parallel out to 6.22 Å, and opposed in all of the Ti–Ti pairs at 7.11 Å and in all at 8.36 Å. The real crystal's pattern can be another.", "It isn't an altermagnet, since a translation takes one spin's atoms to the other's, which makes the two spins' bands the same at every k-point. None of the orders that were searched is one."]}}